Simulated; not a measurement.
{"material": "amorphous SiO₂/largely crystalline HfO₂ with an oxide layer of 50% C and 50% Sr", "family": "dipole layers between amorphous silica and largely crystalline hafnia", "design": {"dopant": "C", "codopant": "Sr", "share": 50}, "added_cations_1e14_per_cm2": {"C": 3.63, "Sr": 3.63}, "method": "Learned potentials made this structure. NEP89 quenched the two films, and PET-MAD relaxed them, and then, with every mass set to 25 u, melted the middle of the stack at 5000 K, held it at 3200 K for 4.5 ps, cooled it to 1400 K in 9 ps and then to 100 K, and relaxed it. r²SCAN at 500 eV (PAW, Γ point, dipole correction) then relaxed it for up to 12 steps, towards 0.12 eV/Å. Atoms tagged 0 stayed where the potentials put them, and those tagged 2 moved as one body. The undoped stacks' and crystalline oxides' values were calculated beforehand in the DFT code, with the same PAW files. A threshold shift is the vacuum step of a blank, which is the same stack with a layer of HfO₂, less this stack's. In trials with C alone, no chain of bonds joined the silica to the hafnia in 12 of 16 cells. The shift of such a cell is that of two separate faces with the oxide between them, and not of a bonded gate stack. About half of the carbon was free CO₂.", "check_against_measurements": "This method missed its check: for six elements, differences between mean shifts were 0.32 V off, where 0.25 was allowed and predicting no change gives 0.44. That supports a large change's direction, and not its size. The other quantities are unchecked. No measured shift was compared for C. Measured with Sr alone, in other stacks: the most negative of five caps of unknown dose (Kirsch et al., Applied Physics Letters, 2008), whose shifts were 0.25 to 0.6 V in size (Sivasubramani et al., VLSI Symposium 2007).", "limits": "There is no silicon channel, gate metal or fixed charge, and the layer was put at the interface by hand. The potentials have no explicit long-range electrostatics. PET-MAD's energies favour large dipoles more than r²SCAN's do, so it probably exaggerates differences between layers. The slab's free faces can set its gap. The melt's height is fixed by an assumed volume for each oxide, which the added thickness mostly repeats.", "note": "This is one small glass. Its step scatters from glass to glass by 0.6 to 1.2 V, depending on the layer, so only the mean of many is a prediction. A state's shares are as the DFT code divides it among the atoms, and another division would give other shares.", "zero_of_the_shifts": "The blank only adds HfO₂ to HfO₂, which should shift nothing, yet its vacuum step lies 0.26 ± 0.05 V from that of the stack with no layer, for an unknown cause. So the zero of these shifts is unsure by about that much, and those from the blank were mostly more negative than the measured ones.", "threshold_shift_of_all_cells_V": {"mean": -0.908, "standard_error": 0.102, "cells": 125, "mean_from_the_stack_with_no_layer": -0.639}, "r2SCAN": {"vacuum_step_hafnia_less_silica_eV": -0.323, "slab_gap_eV": 3.69, "highest_filled_state_shares": {"Si": 0.0, "O": 0.94, "Hf": 0.0, "C": 0.02, "Sr": 0.04}, "lowest_empty_state_shares": {"Si": 0.07, "O": 0.5, "Hf": 0.41, "C": 0.01, "Sr": 0.01}, "threshold_shift_V": -1.082, "largest_force_left_eV_per_angstrom": 0.059, "dopants": {"C": {"effective_coordination_number": 2.67, "oxygen_bond_angstrom": 1.249, "share_of_its_oxygens_on_Si": 0.09, "share_of_its_oxygens_on_Hf": 0.27}, "Sr": {"effective_coordination_number": 6.03, "oxygen_bond_angstrom": 2.571, "share_of_its_oxygens_on_Si": 0.24, "share_of_its_oxygens_on_Hf": 0.57}}, "Si_O_Si_bridges": 46, "oxygens_on_one_Si": 4, "O_O_bonds": 0}, "structure_from_the_learned_potentials": {"cell_angstrom": [10.5, 10.5, 29.0], "elements": "Si O Si O O Si Si O Si O O O O Si O Si O O O O Si O Si O O Si Si Si O O O O Si O O Si O O O Si O O O Si O Si O O O O O O O Si Si O O O O O O O Si Si Si O Si O O Si O O O Hf O O O Hf Hf O Hf O O O O O O O O O O Hf O O O Hf O O O Hf O O O O O Hf O O O Hf O Hf O Hf Hf O Hf O O O O O Hf Hf O Hf Hf O O O Hf O Hf Hf O O Hf O O O Hf O Hf Hf O C C O O O Sr C O O O Sr O C O O O O Sr Sr", "tags": "00001100011011111111101000011110101011010100110101001100111000000000110012211121221212212221111111212211222122122122121112221111221221122122211111111111111111111111", "positions_angstrom": [[4.75, 7.036, 8.352], [2.42, 5.132, 5.606], [0.911, 1.338, 5.871], [9.968, 1.146, 5.102], [8.24, 1.017, 11.72], [7.177, 5.521, 8.993], [4.015, 5.354, 5.983], [6.361, 6.863, 8.562], [9.177, 10.267, 5.535], [10.325, 7.753, 9.73], [5.546, 0.646, 11.541], [8.077, 5.046, 7.704], [10.096, 3.371, 14.256], [4.146, 0.571, 10.692], [6.006, 4.603, 9.734], [0.264, 7.44, 11.333], [2.196, 4.151, 10.29], [10.42, 5.815, 11.598], [4.53, 0.73, 9.116], [2.078, 8.866, 9.076], [1.47, 4.769, 8.999], [4.184, 5.686, 7.592], [2.933, 8.337, 10.357], [8.884, 2.545, 7.816], [4.571, 6.675, 5.195], [6.017, 2.934, 5.958], [1.333, 4.062, 6.199], [6.816, 1.537, 11.117], [1.925, 7.545, 11.347], [6.213, 5.634, 12.235], [3.535, 9.644, 11.078], [9.097, 10.41, 7.175], [0.774, 2.433, 13.593], [2.568, 8.235, 5.214], [3.15, 1.774, 11.092], [8.727, 3.839, 6.843], [10.074, 8.308, 12.428], [6.984, 1.395, 9.503], [7.56, 3.459, 5.754], [9.594, 4.846, 10.595], [10.188, 4.301, 6.206], [6.64, 3.026, 11.724], [1.618, 2.688, 5.365], [0.97, 7.788, 8.567], [1.715, 6.328, 8.649], [9.643, 1.722, 11.166], [4.386, 8.223, 7.291], [0.191, 1.448, 12.371], [6.209, 0.022, 7.21], [9.89, 1.045, 9.699], [0.701, 8.116, 7.033], [10.209, 9.089, 5.014], [10.38, 4.627, 9.212], [2.862, 3.319, 11.5], [6.171, 10.5, 5.58], [0.667, 1.459, 7.47], [8.223, 5.629, 10.238], [4.262, 4.077, 11.759], [4.131, 7.374, 9.81], [5.818, 1.536, 5.119], [7.659, 10.104, 5.005], [1.819, 3.884, 7.721], [4.148, 8.184, 5.669], [5.887, 1.155, 8.32], [1.2, 8.951, 5.728], [4.926, 4.071, 5.566], [9.696, 1.158, 8.061], [5.078, 9.391, 5.079], [9.379, 3.329, 11.146], [5.781, 4.35, 11.328], [1.77, 10.483, 5.74], [5.759, 2.565, 7.529], [6.656, 5.945, 18.285], [4.39, 2.48, 23.571], [0.39, 9.484, 21.983], [9.744, 8.012, 19.664], [1.442, 6.33, 18.271], [5.311, 9.586, 19.894], [7.056, 7.73, 22.468], [1.765, 9.345, 18.209], [4.392, 5.979, 23.57], [3.247, 0.731, 23.993], [9.012, 2.804, 19.275], [5.689, 7.729, 23.941], [7.368, 7.197, 13.271], [0.392, 5.982, 21.982], [5.64, 9.483, 21.984], [1.347, 4.373, 16.499], [0.437, 4.23, 23.938], [8.166, 2.48, 22.179], [8.168, 5.981, 22.178], [0.367, 2.26, 19.832], [6.826, 7.836, 20.27], [5.316, 1.773, 15.554], [3.914, 5.913, 18.183], [5.226, 5.871, 19.858], [9.067, 5.641, 19.192], [4.554, 9.124, 18.104], [8.496, 4.231, 23.99], [0.356, 6.208, 19.867], [5.637, 2.482, 21.984], [3.248, 7.731, 23.992], [1.696, 7.763, 20.372], [6.94, 0.381, 20.047], [0.387, 2.479, 21.98], [9.642, 2.479, 23.567], [3.246, 4.231, 23.995], [8.868, 4.182, 16.662], [5.688, 4.229, 23.94], [9.644, 9.48, 23.571], [4.327, 0.793, 19.878], [9.641, 5.979, 23.568], [0.44, 0.732, 23.94], [7.808, 4.212, 18.406], [1.805, 4.231, 22.467], [2.918, 9.481, 22.18], [0.079, 2.771, 16.338], [5.64, 5.98, 21.983], [8.974, 1.532, 16.702], [3.857, 2.909, 18.084], [1.234, 4.23, 20.015], [8.498, 0.732, 23.995], [4.392, 9.481, 23.569], [7.055, 0.731, 22.469], [4.26, 7.684, 20.168], [0.647, 9.54, 19.801], [8.046, 7.394, 18.79], [6.664, 4.238, 20.273], [2.915, 2.481, 22.182], [2.919, 5.98, 22.181], [2.487, 4.361, 18.175], [5.688, 0.732, 23.942], [1.804, 0.73, 22.466], [3.039, 7.773, 18.545], [1.935, 3.313, 12.827], [8.167, 9.481, 22.187], [1.807, 7.73, 22.466], [4.824, 10.144, 15.134], [8.498, 7.728, 23.994], [0.439, 7.732, 23.939], [7.054, 4.23, 22.466], [8.721, 7.508, 16.741], [8.123, 1.038, 18.449], [5.078, 2.628, 19.7], [4.04, 4.298, 20.213], [5.577, 0.641, 14.963], [7.123, 5.99, 13.167], [8.843, 9.407, 15.579], [9.783, 0.447, 19.398], [1.598, 0.752, 20.418], [9.864, 5.794, 15.081], [8.545, 8.8, 16.589], [1.246, 1.689, 14.962], [8.002, 9.356, 17.69], [3.056, 7.786, 16.04], [3.411, 0.692, 16.995], [4.87, 7.016, 14.824], [3.983, 7.422, 15.426], [6.66, 0.589, 14.23], [1.166, 2.316, 18.023], [6.626, 2.508, 18.236], [7.658, 5.086, 13.875], [8.17, 9.421, 13.249], [7.48, 2.791, 14.894]]}, "structure_after_r2SCAN": {"cell_angstrom": [10.5, 10.5, 29.0], "elements": "Si O Si O O Si Si O Si O O O O Si O Si O O O O Si O Si O O Si Si Si O O O O Si O O Si O O O Si O O O Si O Si O O O O O O O Si Si O O O O O O O Si Si Si O Si O O Si O O O Hf O O O Hf Hf O Hf O O O O O O O O O O Hf O O O Hf O O O Hf O O O O O Hf O O O Hf O Hf O Hf Hf O Hf O O O O O Hf Hf O Hf Hf O O O Hf O Hf Hf O O Hf O O O Hf O Hf Hf O C C O O O Sr C O O O Sr O C O O O O Sr Sr", "tags": "00001100011011111111101000011110101011010100110101001100111000000000110012211121221212212221111111212211222122122122121112221111221221122122211111111111111111111111", "positions_angstrom": [[4.75, 7.036, 8.352], [2.42, 5.132, 5.606], [0.911, 1.338, 5.871], [9.968, 1.146, 5.102], [8.267, 1.017, 11.689], [7.183, 5.524, 8.978], [4.015, 5.354, 5.983], [6.361, 6.863, 8.562], [9.177, 10.267, 5.535], [10.317, 7.732, 9.717], [5.589, 0.59, 11.48], [8.077, 5.046, 7.704], [10.16, 3.44, 13.983], [4.167, 0.565, 10.672], [6.02, 4.579, 9.664], [0.253, 7.417, 11.316], [2.252, 4.189, 10.23], [10.416, 5.787, 11.588], [4.535, 0.702, 9.09], [2.062, 8.877, 9.077], [1.487, 4.796, 8.976], [4.184, 5.686, 7.592], [2.922, 8.35, 10.355], [8.884, 2.545, 7.816], [4.571, 6.675, 5.195], [6.017, 2.934, 5.958], [1.333, 4.062, 6.199], [6.84, 1.52, 11.09], [1.908, 7.541, 11.326], [6.261, 5.69, 12.091], [3.516, 9.659, 11.07], [9.097, 10.41, 7.175], [0.841, 2.468, 13.43], [2.568, 8.235, 5.214], [3.233, 1.817, 11.034], [8.727, 3.839, 6.843], [10.032, 8.23, 12.432], [7.007, 1.379, 9.475], [7.56, 3.459, 5.754], [9.593, 4.837, 10.56], [10.188, 4.301, 6.206], [6.619, 3.011, 11.648], [1.618, 2.688, 5.365], [0.97, 7.788, 8.567], [1.737, 6.347, 8.619], [9.66, 1.716, 11.118], [4.386, 8.223, 7.291], [0.298, 1.456, 12.218], [6.209, 0.022, 7.21], [9.886, 0.997, 9.672], [0.701, 8.116, 7.033], [10.209, 9.089, 5.014], [10.398, 4.669, 9.184], [2.926, 3.358, 11.428], [6.171, 10.5, 5.58], [0.667, 1.459, 7.47], [8.232, 5.641, 10.213], [4.294, 4.146, 11.711], [4.123, 7.388, 9.802], [5.818, 1.536, 5.119], [7.659, 10.104, 5.005], [1.819, 3.884, 7.721], [4.148, 8.184, 5.669], [5.887, 1.155, 8.32], [1.2, 8.951, 5.728], [4.926, 4.071, 5.566], [9.696, 1.158, 8.061], [5.078, 9.391, 5.079], [9.355, 3.311, 11.05], [5.804, 4.354, 11.261], [1.77, 10.483, 5.74], [5.759, 2.565, 7.529], [6.829, 6.166, 17.871], [4.571, 2.701, 23.139], [0.571, 9.705, 21.55], [9.922, 8.222, 19.228], [1.624, 6.519, 17.856], [5.452, 9.8, 19.465], [7.237, 7.951, 22.036], [1.892, 9.532, 17.775], [4.574, 6.2, 23.138], [3.428, 0.952, 23.561], [9.188, 3.026, 18.884], [5.87, 7.949, 23.508], [7.584, 6.978, 13.31], [0.573, 6.203, 21.55], [5.821, 9.704, 21.552], [1.528, 4.562, 16.092], [0.618, 4.451, 23.505], [8.347, 2.701, 21.747], [8.349, 6.201, 21.745], [0.544, 2.478, 19.452], [7.004, 8.081, 19.834], [5.14, 1.788, 15.128], [4.101, 6.136, 17.748], [5.392, 6.084, 19.428], [9.24, 5.865, 18.784], [4.692, 9.348, 17.668], [8.677, 4.451, 23.558], [0.536, 6.419, 19.444], [5.818, 2.702, 21.552], [3.429, 7.952, 23.56], [1.877, 7.981, 19.938], [7.067, 0.65, 19.662], [0.568, 2.7, 21.548], [9.823, 2.7, 23.135], [3.427, 4.452, 23.563], [9.019, 4.393, 16.299], [5.869, 4.45, 23.508], [9.826, 9.7, 23.139], [4.472, 1.006, 19.464], [9.822, 6.2, 23.136], [0.621, 0.952, 23.507], [7.979, 4.44, 18.037], [1.986, 4.451, 22.034], [3.099, 9.702, 21.748], [0.167, 3.038, 16.051], [5.822, 6.201, 21.551], [9.127, 1.694, 16.371], [4.046, 3.112, 17.632], [1.418, 4.449, 19.614], [8.68, 0.953, 23.563], [4.573, 9.701, 23.137], [7.236, 0.951, 22.037], [4.43, 7.903, 19.739], [0.81, 9.748, 19.386], [8.22, 7.612, 18.372], [6.832, 4.441, 19.842], [3.096, 2.702, 21.75], [3.1, 6.2, 21.748], [2.666, 4.562, 17.748], [5.869, 0.953, 23.51], [1.986, 0.95, 22.033], [3.197, 7.975, 18.12], [1.992, 3.377, 12.717], [8.348, 9.702, 21.754], [1.988, 7.951, 22.034], [4.555, 10.209, 14.592], [8.679, 7.948, 23.562], [0.62, 7.952, 23.506], [7.235, 4.451, 22.034], [8.83, 7.763, 16.301], [8.299, 1.244, 18.114], [5.251, 2.819, 19.239], [4.222, 4.5, 19.762], [5.401, 0.64, 14.572], [7.175, 5.826, 13.063], [8.939, 9.684, 15.176], [9.95, 0.672, 19.05], [1.78, 0.961, 19.985], [9.791, 5.966, 14.535], [8.663, 9.057, 16.184], [1.331, 1.775, 14.796], [8.146, 9.597, 17.307], [3.109, 7.944, 15.638], [3.29, 0.892, 16.608], [4.951, 7.211, 14.432], [4.055, 7.609, 15.035], [6.593, 0.515, 14.041], [1.353, 2.55, 17.659], [6.813, 2.724, 17.738], [7.601, 4.807, 13.656], [7.971, 9.315, 13.021], [7.396, 2.702, 14.914]]}, "run_times": ["melt and quench of 2 cells with the learned potential PET-MAD, 64 runs (164 atoms): 3,120 to 6,365 s each on 4 vCPUs (AMD EPYC, Intel Xeon).", "r²SCAN relaxation, 126 runs (164 atoms): 110 to 1,113 s each on 16 vCPUs (AMD EPYC, Intel Xeon).", "HSE06 single point, 4 runs (164 atoms): 417 to 576 s each on 16 vCPUs (AMD EPYC)."]}